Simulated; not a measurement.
{"formula": "SrLaNiTaO6", "space_group": "Cm", "property": "effective masses", "method": {"name": "r²SCAN+U without spin–orbit coupling or phonons, as the bare bands' conductivity masses, averaged over each edge's carriers at 300 K", "program": "The DFT code and BoltzTraP2 26.3.1"}, "notes": ["A carrier's mass is the harmonic mean over directions.", "The distance to the next band is the least at one k-point, among the states within 0.1 eV of the edge.", "A density-of-states mass is that of one band with both spins which would hold as many carriers.", "Spin–orbit coupling on its heavy atoms can change the masses markedly.", "The moments are held in their order, which a real crystal may have lost at 300 K. Another order, even of nearly the same energy, can halve or double a heavy mass.", "Values are capped at 50 mₑ. A heavier mass is only rough, and the interpolation's noise can make it far too light.", "These masses can depend strongly on the U, and with the same U two codes differed by a quarter in one of our tests. Real carriers in such a crystal may hop as small polarons, which are left out.", "Coordinates of k are in the reciprocal axes of the conventional cell.", "The remaining notes are on the crystal's structure and ground state.", "In our tests on oxides of divalent Mn or Ni, the gap in r²SCAN with a U was mostly too narrow, by up to 1.8 eV.", "r²SCAN+U can choose the wrong magnetic order, or give one to a crystal that really has none."], "caution": "Some of these results are doubtful; see the notes after them.", "values": {"electron_mass_mₑ": 3.3, "electron_masses_by_direction_mₑ": {"along c": 1.2, "along b": 12, "normal to the bc plane": "over 50"}, "electron_density_of_states_mass_mₑ": 6.5, "effective_density_of_conduction_states_at_300_K_per_cm3": 4.2e+20, "conduction_bottom_at": "near k = (0, 0.33, 0)", "distance_to_the_next_conduction_band_of_its_spin_eV": 0.01, "distance_to_the_conduction_bottom_of_the_other_spin_eV": 0.02, "hole_mass_mₑ": 6.3, "hole_masses_by_direction_mₑ": {"along c": 2.2, "along b": "over 50", "normal to the bc plane": "over 50"}, "hole_density_of_states_mass_mₑ": 6.3, "effective_density_of_valence_states_at_300_K_per_cm3": 4e+20, "valence_top_at": "near k = (0.17, 0.3, −0.5)", "distance_to_the_next_valence_band_of_its_spin_eV": 0.03, "distance_to_the_valence_top_of_the_other_spin_eV": 0.03}, "structure": {"cell": {"a": 29.413, "b": 5.608, "c": 7.937, "beta": 105.64}, "sites": [["Sr", "2a", 0, 0, 0], ["Sr", "2a", 0.0009, 0, 0.5164], ["Sr", "2a", 0.2017, 0, 0.7101], ["Sr", "2a", 0.605, 0, 0.1015], ["Sr", "2a", 0.608, 0, 0.6232], ["La", "2a", 0.204, 0, 0.206], ["La", "2a", 0.3989, 0, 0.9174], ["La", "2a", 0.4032, 0, 0.4054], ["La", "2a", 0.8074, 0, 0.3055], ["La", "2a", 0.8131, 0, 0.8381], ["Ni", "2a", 0.1029, 0, 0.8593], ["Ni", "2a", 0.3035, 0, 0.0621], ["Ni", "2a", 0.7047, 0, 0.4602], ["Ni", "2a", 0.9046, 0, 0.1617], ["Ni", "2a", 0.9039, 0, 0.6607], ["Ta", "2a", 0.1061, 0, 0.3665], ["Ta", "2a", 0.3016, 0, 0.5631], ["Ta", "2a", 0.5042, 0, 0.2629], ["Ta", "2a", 0.5043, 0, 0.7606], ["Ta", "2a", 0.7044, 0, 0.9601], ["O", "2a", 0.0894, 0, 0.5863], ["O", "2a", 0.1185, 0, 0.1314], ["O", "2a", 0.2886, 0, 0.7891], ["O", "2a", 0.3211, 0, 0.3375], ["O", "2a", 0.4886, 0, 0.9956], ["O", "2a", 0.519, 0, 0.5219], ["O", "2a", 0.6906, 0, 0.1921], ["O", "2a", 0.7223, 0, 0.738], ["O", "2a", 0.8876, 0, 0.3955], ["O", "2a", 0.915, 0, 0.9212], ["O", "4b", 0.0511, 0.2538, 0.84], ["O", "4b", 0.0532, 0.2512, 0.2688], ["O", "4b", 0.1526, 0.2458, 0.4434], ["O", "4b", 0.1565, 0.2514, 0.8816], ["O", "4b", 0.2537, 0.2543, 0.0609], ["O", "4b", 0.2548, 0.2442, 0.4593], ["O", "4b", 0.3514, 0.2441, 0.653], ["O", "4b", 0.3539, 0.2452, 0.0709], ["O", "4b", 0.454, 0.236, 0.6673], ["O", "4b", 0.456, 0.2381, 0.2514]], "relaxed_in": "r²SCAN+U (U = 2.4 eV on Ni)", "starting_structure": "a calculated one from the Materials Project"}, "ground_state": {"method": "r²SCAN+U", "program": "dft", "energy_above_hull_meV_per_atom": 16, "magnetic_order": "ferrimagnetic"}, "notes_on_the_results": {"notes": ["Electrons, whose edge lies at a point near k = (0, 0.33, 0): 1.22 mₑ along c, 11.5 along b and 1100 normal to the bc plane, with a harmonic mean of 3.31. Their density-of-states mass, that of one band with both spins which would hold as many carriers as all their valleys do, is 6.52 mₑ. At the edge's own wavevector, the next band of its spin lies 0.18 eV higher. Among the states within 0.1 eV of the edge, that vertical distance falls to about 0.01 eV. The other spin's edge lies about 0.02 eV higher.", "Holes, whose edge lies at a point near k = (0.17, 0.3, −0.5): 2.18 mₑ along c, 54 along b and 870 normal to the bc plane, with a harmonic mean of 6.27. Their density-of-states mass, that of one band with both spins which would hold as many carriers as all their valleys do, is 6.29 mₑ. At the edge's own wavevector, the next band of its spin lies 0.42 eV lower. Among the states within 0.1 eV of the edge, that vertical distance falls to about 0.03 eV. The other spin's edge lies about 0.03 eV lower.", "HSE06 puts the conduction bottom at zone-boundary point k = (1, 0, 0), so the electrons' masses may differ from these.", "HSE06 puts the valence top at zone-boundary point k = (0.5, 0.5, −0.5), so the holes' masses may differ from these.", "The remaining notes are on the crystal's structure and ground state.", "Learned potentials relaxed some other structures of this formula and put them higher, and DFT didn't calculate them, so one may still be lower."], "on_the_method": {"known_error": "We have no test on magnets or on bands as narrow as its electrons' and holes', whose masses depend strongly on the functional and the U, and whose real carriers often hop as small polarons."}}, "run_times": {"this_property": ["r²SCAN+U single point with band energies, 9 runs (50 atoms, 64 k-points, spin-polarised): from 1.8 min (bands at 2 k-points) to 17 min (bands at 160 k-points) on 16 vCPUs, summing to 57 min.", "BoltzTraP2, band interpolation and Boltzmann transport (50 atoms, 14 bands, 474 irreducible k-points): 5 s on 4 vCPUs (AMD EPYC).", "Together these used 15 vCPU-hours."]}}